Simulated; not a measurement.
{"formula": "Cs2SnI2Cl2", "space_group": "I4/mmm", "property": "infrared spectrum", "method": {"name": "r²SCAN+rVV10, from the harmonic vibrations at Γ and the Born charges, with the response to a field in r²SCAN", "program": "dft", "known_error": "In our tests of r²SCAN on 200 measured infrared and Raman lines of 41 crystals, half of the frequencies were within 1.6% and nine in ten within 7%, soft ones worst, but no intensity was compared with a measurement."}, "notes": ["By symmetry, the optical modes are 2A1g + 2Eg, seen in Raman spectra alone; 3A2u + 4Eu, seen in infrared spectra alone; and B2u, seen in neither.", "Only a few kinds of bond are examined in naming a mode's motion, so it may also stretch others.", "The lines are at their harmonic, transverse frequencies, and a negative one is imaginary. Stability away from Γ wasn't calculated. Intensities are areas, averaged over directions and for a mole of the formula as it's written. A relative one has the largest as 100, and is null where symmetry forbids the line. Brackets give the direction of the field that is absorbed. Only the main shares of the kinetic energy are given.", "The values leave out spin–orbit coupling.", "The remaining notes are on the crystal's structure and ground state.", "The gap of a halide in r²SCAN+rVV10 is typically 25 to 35% too narrow, by our tests.", "With spin–orbit coupling a gap in r²SCAN+rVV10 is usually too narrow, so it needn't be nearer the real one than the gap without."], "caution": "Some of these results are doubtful; see the notes after them.", "values": {"infrared_active_lines": 7, "strongest_line_cm-1": null, "as_calculated_for_the_unstable_structure": {"strongest_line_cm-1": null, "its_intensity_km_per_mol": null, "total_intensity_km_per_mol": 1861, "highest_polar_longitudinal_frequency_cm-1": 188, "lines": [{"frequency_cm-1": -27, "symmetry": "Eu (⊥ c)", "relative_intensity": 100, "raman_active": false, "kinetic_energy": "Cl 96%"}, {"frequency_cm-1": 28, "symmetry": "Eg", "relative_intensity": null, "raman_active": true, "kinetic_energy": "I 55%, Cs 45%"}, {"frequency_cm-1": 51, "symmetry": "Eu (⊥ c)", "relative_intensity": 16, "raman_active": false, "kinetic_energy": "I 58%, Sn 19%", "motion": "stretches Cs–I"}, {"frequency_cm-1": 57, "symmetry": "Eg", "relative_intensity": null, "raman_active": true, "kinetic_energy": "Cs 55%, I 45%", "motion": "stretches Cs–I"}, {"frequency_cm-1": 58, "symmetry": "Eu (⊥ c)", "relative_intensity": 3, "raman_active": false, "kinetic_energy": "Sn 49%, Cs 46%", "motion": "stretches Cs–I"}, {"frequency_cm-1": 61, "symmetry": "A2u (∥ c)", "relative_intensity": 4, "raman_active": false, "kinetic_energy": "Cs 57%, I 37%", "motion": "stretches Cs–I"}, {"frequency_cm-1": 61, "symmetry": "A1g", "relative_intensity": null, "raman_active": true, "kinetic_energy": "Cs 100%"}, {"frequency_cm-1": 75, "symmetry": "A2u (∥ c)", "relative_intensity": 5, "raman_active": false, "kinetic_energy": "Cl 36%, Sn 35%, I 25%", "motion": "stretches Cs–Cl"}, {"frequency_cm-1": 89, "symmetry": "B2u", "relative_intensity": null, "raman_active": false, "kinetic_energy": "Cl 100%", "motion": "stretches Cs–Cl"}, {"frequency_cm-1": 90, "symmetry": "Eu (⊥ c)", "relative_intensity": 28, "raman_active": false, "kinetic_energy": "Cl 81%, Sn 16%", "motion": "stretches Cs–Cl"}, {"frequency_cm-1": 93, "symmetry": "A1g", "relative_intensity": null, "raman_active": true, "kinetic_energy": "I 100%"}, {"frequency_cm-1": 114, "symmetry": "A2u (∥ c)", "relative_intensity": 15, "raman_active": false, "kinetic_energy": "Cl 54%, Sn 42%", "motion": "stretches Cs–Cl"}]}}, "structure": {"cell": {"a": 5.555, "c": 18.804}, "sites": [["Cs", "4e", 0, 0, 0.3711], ["Sn", "2a", 0, 0, 0], ["I", "4e", 0, 0, 0.1681], ["Cl", "4c", 0, 0.5, 0]], "relaxed_in": "r²SCAN+rVV10", "starting_structure": "a calculated one from the Open Quantum Materials Database"}, "ground_state": {"method": "r²SCAN+rVV10", "program": "dft", "energy_above_hull_meV_per_atom": 0, "magnetic_order": "none"}, "notes_on_the_results": {"notes": ["The mode at 27i cm⁻¹ would give the strongest line if its frequency were real. No line or strength counts as a value, since the structure is unstable.", "The Born charges, as means over directions and each element's atoms, are 1.28 for Cs, 4.19 for Sn, −1.38 for I and −1.99 for Cl. A line's dipole needn't follow from the mean Born charges, since their principal values run from −2.49 to −0.83 for I and from −4.65 to −0.66 for Cl.", "An imaginary frequency means that in r²SCAN+rVV10 the crystal would distort along that vibration. Moving the atoms along the vibration at 27i cm⁻¹ would lower the space group to Imm2 or Fmm2, or further, depending on how its components are combined."]}, "run_times": {"this_property": ["r²SCAN+rVV10 finite-difference Γ-point phonons with their ground state (7 atoms, 75 k-points): 25 s on 16 vCPUs (AMD EPYC).", "r²SCAN DFPT permittivity and Born charges with their ground state (7 atoms, 75 k-points, 200-point k-mesh for the density and further k-points of its own for the field's response): 26 s on 16 vCPUs (AMD EPYC).", "Together these used 14 vCPU-minutes."]}}